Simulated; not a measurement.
{"material": "amorphous Fe₆₈Si₂₀B₁₂", "nominal_atomic_percent": {"B": 12.0, "Fe": 68.0, "Si": 20.0}, "how_its_cells_were_made": "The learned potential PET-OMat-S 1.0 cooled 4 melts of about 100 atoms (starting temperature 2500 to 2800 K) at 69 to 76 K/ps, with its pressure corrected to DFT's, to 45% of their starting temperature, and then to 300 K in a few ps. VASP, in r²SCAN at one k-point, with collinear spin from a ferromagnetic start, then relaxed each glass's atoms and volume at 0 K. So fast a quench leaves more disorder than a real glass has, and the composition may really crystallise or unmix.", "cell": "Number 4 of 4. One cell's values scatter about the glass's.", "atoms_in_the_cell": {"B": 12, "Fe": 68, "Si": 20}, "structure": {"method": "A learned potential's quench, relaxed in r²SCAN by VASP.", "cubic_cell_side_angstrom": 10.363, "positions_angstrom": {"B": [[4.33, 1.78, 0.22], [1.68, 3.63, 9.44], [5.38, 8.74, 5.1], [5.78, 1.5, 1.12], [7.78, 7.9, 0.48], [5.87, 4.58, 2.65], [2.63, 4.94, 8.63], [0.24, 7.45, 8.94], [7.55, 8.2, 2.18], [4.84, 7.38, 4.15], [1.43, 8.83, 1.27], [0.84, 6.88, 7.39]], "Fe": [[5.23, 1.1, 8.69], [10.26, 2.9, 7.91], [9.21, 0.62, 8.76], [9.13, 6.3, 10.18], [2.87, 5.26, 0.26], [8.88, 8.66, 5.7], [4.8, 9.76, 6.83], [4.51, 0.36, 4.58], [0.98, 2.26, 5.63], [5.02, 3.78, 0.97], [5.5, 8.99, 2.93], [2.51, 5.88, 6.75], [7.21, 1.51, 9.92], [4.56, 5.47, 8.23], [3.75, 4.12, 3.14], [9.65, 8.5, 1.35], [4.38, 4.27, 6.06], [6.79, 8.23, 6.89], [2.15, 0.02, 6.12], [9.12, 6.91, 7.48], [3.36, 2.39, 4.94], [8.49, 5.92, 5.38], [2.38, 7.11, 8.91], [4.46, 6.41, 2.35], [6.91, 4.46, 9.86], [0.28, 4.98, 6.4], [6.91, 10.09, 5.11], [4.0, 1.53, 2.4], [1.27, 7.67, 2.94], [7.0, 7.56, 4.18], [6.7, 9.37, 9.24], [4.79, 10.15, 0.39], [0.65, 7.1, 5.32], [0.55, 9.39, 4.51], [3.24, 8.66, 4.66], [2.95, 9.93, 8.65], [1.46, 2.82, 2.98], [9.13, 3.16, 10.05], [4.65, 8.15, 8.77], [5.7, 5.51, 4.45], [6.96, 6.87, 9.14], [9.57, 2.57, 2.16], [9.49, 0.7, 6.21], [0.41, 8.99, 7.38], [2.21, 3.48, 7.29], [0.75, 0.21, 2.11], [3.07, 6.3, 4.42], [5.8, 1.76, 6.15], [7.88, 2.37, 7.6], [7.86, 4.42, 3.58], [0.8, 1.83, 10.29], [7.84, 1.96, 4.46], [0.67, 4.3, 0.9], [0.57, 5.3, 8.84], [10.31, 4.81, 3.74], [3.87, 3.22, 9.13], [5.75, 8.06, 0.81], [5.62, 2.94, 3.94], [8.49, 9.84, 3.32], [6.96, 5.99, 1.49], [7.19, 10.07, 1.18], [6.91, 3.88, 5.83], [8.47, 4.65, 7.92], [3.08, 9.45, 2.46], [7.2, 2.96, 1.71], [4.72, 7.07, 6.25], [0.69, 9.53, 9.82], [3.26, 7.98, 0.59]], "Si": [[2.75, 8.26, 6.91], [5.0, 6.08, 0.01], [2.21, 0.7, 3.9], [8.86, 8.61, 9.11], [9.25, 0.65, 0.76], [2.05, 4.28, 4.96], [7.27, 0.17, 7.36], [1.04, 0.92, 7.93], [6.34, 0.88, 3.04], [6.59, 5.87, 6.94], [8.9, 4.73, 1.54], [9.15, 3.4, 5.74], [2.55, 0.32, 0.53], [0.99, 6.83, 0.55], [1.96, 5.45, 2.49], [10.05, 1.24, 3.96], [5.88, 3.45, 7.94], [9.32, 7.43, 3.58], [2.69, 2.97, 0.91], [3.6, 1.6, 7.13]]}}, "density": {"method": "The volume that VASP's r²SCAN gave after the learned potential's quench.", "known_error": "Against 31 measured amorphous metals it was 3% high on average, and its root-mean-square error in a change was 9%.", "g_per_cm3": 6.7}}